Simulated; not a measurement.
{"title": "On amorphous HfF₄, one Hf atom takes 1 HCOO in exchange for the surface's halide", "sort": "ligand exchange", "process": "A model of a step in thermal atomic layer etching. Materials and reagents are varied systematically, so this pair needn't be a known or workable etch.", "surface": "amorphous HfF₄. The reacting atom is one of the top Hf atoms, chosen for its low coordination. It starts with 6 F as neighbours, of which 2 F are terminal.", "notation": "Each energy is that of its equation's right side less the left, so it's negative where energy is released. What isn't in square brackets is a gas.", "series": [{"series": "On fluorides and fluorinated surfaces, a metal atom takes 1 HCOO in exchange for the surface's halide", "what_changes": "the surface", "here": "amorphous HfF₄"}, {"series": "On surfaces of HfF₄, a metal atom takes 1 HCOO in exchange for the surface's halide", "what_changes": "the face or the site", "here": "amorphous HfF₄"}, {"series": "On amorphous HfF₄, one Hf atom takes 1 of an anionic ligand in exchange for the surface's halide", "what_changes": "the ligand", "here": "HCOO"}, {"series": "On amorphous HfF₄, one Hf atom takes one HCOO after another", "what_changes": "their number", "here": 1}], "method": {"slab": "The slab is the lowest of 16 melts that were quenched within about 25 ps by the learned potential PET-MAD with D3(BJ). Both its sides were relaxed in r²SCAN+rVV10 before its lowest atoms were held. For this record DFT relaxed all but the 41 held atoms of the slab's 105 (Hf₂₁F₈₄), in a periodic cell of 11.80 by 11.80 Å at 90° (1.39 nm²) that is 30 Å high.", "dft": "Plane-wave PAW DFT in our DFT code, with a cutoff of 570 eV (around which the plane waves fade out), the Γ point alone, Gaussian smearing of 0.02 eV and a dipole correction. Each gas is one molecule in a box, at the same cutoff. Structures were converged on r²SCAN+rVV10's own forces, to 0.03 eV/Å unless a doubt says otherwise, by our optimiser, in which a learned potential only chooses the next point. Each energy is then a single point with a search for lower electronic states, magnetic ones included. The values in HSE06-D3(BJ), rev-vdW-DF2, RPBE and ωB97M-V are such single points on r²SCAN+rVV10's structures, and not those methods' own minima or saddles. RPBE has no dispersion term, so can put a state that dispersion binds, as it does a large adsorbed molecule, far too high.", "search": "Each changed surface was searched with the potential PET-MAD-S 1.6, learned from r²SCAN without spin, with D3(BJ) added, in 144 to 480 relaxations from random starts, short hot dynamics, ligands placed anew and hops of anions. Only forms in which every ligand is whole and bonded to the reacting atom, and no other metal atom has moved by over 1.6 Å, were counted. Those counts include a deeper search, from new starts and with more moves of anions, for the surface without its Hf atom and 4 F. Molecules' shapes and spins were searched with the learned potential OrbMol-v2. DFT relaxed the lowest one or few of each, and its own lowest is given. A lower form may exist."}, "known_errors": ["This sort missed our check against the temperatures at which chlorosilanes and TiCl₄ begin to etch fluoride powders, which tests only an order. Over 17 cases, the energy of an atom's whole removal from one flat face in r²SCAN+rVV10 put 28 of 38 like pairs (74%) in the measured order, where the mark was 75% and chance gives 50%. Those cases rest on seven slabs, and no other ligand or sort of surface was tested.", "A search with twice the effort and another seed led DFT to a form of one of the changed surfaces over 0.1 eV lower in 11 of 46 repeated cases (by up to 1.33 eV). Those repeats were made without any deeper search. On halides, slabs with 1.5 to 2.1 times the atoms changed 12 cases' energies by 0.076 eV on average (2.1% of their mean size), and by at most 0.22. VASP, on the same structures and where it found the same total moments, changed 26 cases' energies by 0.035 eV on average (1.3% of their mean size), and by at most 0.18. A finer k-mesh changed 24 cases' energies by 0.007 eV on average (0.2% of their mean size), and by at most 0.08.", "With two or more ligands on the atom, one search alone can miss a far lower form. ", "Molecules and crystals passed our check of the changes between like cases, against measured or tabulated enthalpies, which include the vibrations that these energies lack. r²SCAN+rVV10's mean errors, with their shares of the enthalpies' mean size, were 0.17 eV (5%) for 19 sublimations of halides, 0.10 eV (9%) for 13 gaseous dimers and adducts, 0.31 eV (33%) for 9 gas reactions that each exchange two to four F for Cl (half of it from InF₃ alone) and 0.33 eV (35%) for 4 reactions that form gaseous acetylacetonates. In the first two groups its values mostly lie above the enthalpies. On r²SCAN+rVV10's structures the four shares were 4, 8, 50 and 52% in HSE06-D3(BJ); 11, 10, 39 and 46% in rev-vdW-DF2; 43, 42, 41 and 53% in RPBE; 4, 5, 35 and 24% in ωB97M-V.", "Energies are electronic ones, extrapolated to no smearing, with no zero-point, thermal or entropy terms and no spin–orbit coupling. They hold for this slab and coverage, and the slab's size wasn't varied for this case.", "These are differences between minima. No barrier was calculated, nor any decomposition of the ligands, and each gas is the one written molecule, though some would condense or form larger ones."], "doubts": ["An amorphous surface has many unlike sites, and this is one site of one small model."], "values": [{"quantity": "energy to take up the last ligand from its acid", "definition": "[the starting surface] + HCOOH → [the surface with 1 HCOO on its Hf atom and 1 F fewer] + HF", "eV": {"r²SCAN+rVV10": -0.37, "HSE06-D3(BJ)": -0.33, "rev-vdW-DF2": -0.23, "RPBE": 0.22, "ωB97M-V": -0.41}, "agreement": "The 4 methods with dispersion agree on the sign, and span 0.18 eV, or 49% of r²SCAN+rVV10's value. RPBE, without dispersion, has the opposite sign to r²SCAN+rVV10."}, {"quantity": "energy for the atom to leave with its ligands", "definition": "[the surface with 1 HCOO on its Hf atom and 1 F fewer] → [the surface without its Hf atom and 4 F] + HfF₃(HCOO)", "eV": {"r²SCAN+rVV10": 3.55, "HSE06-D3(BJ)": 3.25, "rev-vdW-DF2": 2.72, "RPBE": 0.9, "ωB97M-V": 3.62}, "agreement": "The 4 methods with dispersion agree on the sign, and span 0.90 eV, or 25% of r²SCAN+rVV10's value. RPBE, without dispersion, has the same sign as r²SCAN+rVV10."}, {"quantity": "energy for the atom to leave as its plain halide", "definition": "[the starting surface] → [the surface without its Hf atom and 4 F] + HfF₄", "eV": {"r²SCAN+rVV10": 3.0, "HSE06-D3(BJ)": 2.72, "rev-vdW-DF2": 2.23, "ωB97M-V": 3.05}}, {"quantity": "energy of the whole removal from this site", "definition": "[the starting surface] + HCOOH → [the surface without its Hf atom and 4 F] + HfF₃(HCOO) + HF", "eV": {"r²SCAN+rVV10": 3.17, "HSE06-D3(BJ)": 2.92, "rev-vdW-DF2": 2.48, "RPBE": 1.12, "ωB97M-V": 3.21}, "agreement": "The 4 methods with dispersion agree on the sign, and span 0.73 eV, or 23% of r²SCAN+rVV10's value. RPBE, without dispersion, has the same sign as r²SCAN+rVV10."}], "states": {"about": "All of these are r²SCAN+rVV10's, unless a key names another method. An atom's number is its place in the cell, and a bonded neighbour is any atom within about 1.3 times the sum of the covalent radii. A slab's gap and edges are those of the whole thin slab at its k-points, surface states and underside included, so they aren't the material's own. Where a molecule has no bound empty level, its LUMO is a state of its box. The dipole is the whole cell's, and is positive where its positive end is on top. Numbers differ from state to state. Positions are those of the reacting atom, its ligands and their bonded neighbours, or of the atoms around a vacancy, with the vacuum along +z.", "each": [{"state": "the starting surface", "formula": "Hf₂₁F₈₄", "bonded_neighbours_Å": {"Hf101": "F58 1.88, F29 1.88, F81 2.06, F43 2.08, F40 2.08, F64 2.14"}, "bonds_that_tie_it_to_the_surface_Å": {"Hf101": [2.06, 2.08, 2.08, 2.14]}, "bader_charges_e": {"Hf101": 2.89}, "gap_eV": {"r²SCAN+rVV10": 6.51, "HSE06-D3(BJ)": 8.09}, "band_edges_from_the_vacuum_eV": {"r²SCAN+rVV10": {"highest_filled": -10.42, "lowest_empty": -3.9}, "HSE06-D3(BJ)": {"highest_filled": -11.54, "lowest_empty": -3.45}}, "dipole_e_Å": 0.31, "positions_Å": "F29 11.54 6.23 16.30; F40 10.16 8.56 15.70; F43 10.86 7.35 13.63; F58 8.60 5.91 16.45; F64 8.46 6.97 13.86; F81 10.44 4.86 14.20; Hf101 9.96 6.53 15.32"}, {"state": "the surface with 1 HCOO on its Hf atom and 1 F fewer", "formula": "Hf₂₁CHO₂F₈₃", "other_starts_relaxed_by_dft_lie_higher_by_eV": [0.0, 0.12, 0.19], "bonded_neighbours_Å": {"Hf100": "F29 1.88, F43 2.06, F80 2.11, F63 2.13, F40 2.13, O105 2.15, O107 2.16, C106 2.51"}, "bonds_that_tie_it_to_the_surface_Å": {"Hf100": [2.06, 2.11, 2.13, 2.13]}, "ligands'_bonds_to_metal_atoms_Å": ["HCOO: O105–Hf100 2.15, C106–Hf100 2.51, O107–Hf100 2.16"], "rise_from_its_starting_place_Å": 0.0, "bader_charges_e": {"Hf100": 2.87, "O105": -1.22, "O107": -1.23, "sum over the ligands": -0.64}, "gap_eV": {"r²SCAN+rVV10": 5.84, "HSE06-D3(BJ)": 7.23}, "band_edges_from_the_vacuum_eV": {"r²SCAN+rVV10": {"highest_filled": -9.39, "lowest_empty": -3.55}, "HSE06-D3(BJ)": {"highest_filled": -10.31, "lowest_empty": -3.09}}, "dipole_e_Å": 0.52, "positions_Å": "F29 11.22 6.10 16.55; F40 10.20 8.56 15.68; F43 10.94 7.26 13.75; F63 8.49 7.05 13.79; F80 10.54 4.86 14.17; Hf100 9.86 6.49 15.32; O105 8.27 6.90 16.70; C106 7.81 5.73 16.56; O107 8.43 4.94 15.77; H108 6.91 5.41 17.10"}, {"state": "HCOOH", "formula": "CH₂O₂", "bonded_neighbours_Å": {"H1": "O2 0.97"}, "bader_charges_e": {"H1": 0.59, "O4": -1.21}}, {"state": "HF", "formula": "HF", "bonded_neighbours_Å": {"H1": "F2 0.92"}, "bader_charges_e": {"H1": 0.72, "F2": -0.72}}, {"state": "the surface without its Hf atom and 4 F", "formula": "Hf₂₀F₈₀", "other_starts_relaxed_by_dft_lie_higher_by_eV": [0.06, 0.06, 0.12, 0.28], "bonded_neighbours_Å": {"F39": "Hf86 2.06, Hf93 2.19", "F60": "Hf91 1.89", "Hf86": "F40 1.87, F39 2.06, F75 2.07, F38 2.09, F29 2.10, F41 2.11, F4 2.19", "Hf85": "F17 2.03, F23 2.03, F69 2.04, F49 2.05, F10 2.07, F77 2.08, F63 2.14", "Hf91": "F60 1.89, F30 1.95, F72 2.06, F28 2.10, F66 2.12, F59 2.15, F26 2.18", "F54": "Hf88 1.89", "F77": "Hf85 2.08, Hf99 2.17", "Hf88": "F34 1.89, F54 1.89, F79 2.11, F19 2.13, F64 2.19, F72 2.19, F8 2.30"}, "gap_eV": {"r²SCAN+rVV10": 6.17, "HSE06-D3(BJ)": 7.77}, "dipole_e_Å": 0.2, "positions_Å": "F39 10.83 -3.71 14.05; F54 17.35 -6.09 15.37; F60 8.37 -4.95 13.74; F77 12.93 -8.37 13.70; Hf85 11.38 -7.84 12.42; Hf86 11.46 -1.85 14.67; Hf88 15.67 -5.58 14.66; Hf91 7.07 -4.49 12.45"}, {"state": "HfF₃(HCOO)", "formula": "HfCHO₂F₃", "bonded_neighbours_Å": {"Hf1": "F4 1.88, F3 1.88, F2 1.89, O7 2.16, O5 2.23, C6 2.55"}, "bader_charges_e": {"Hf1": 2.77, "F2": -0.7, "F3": -0.69, "F4": -0.69, "O5": -1.24, "O7": -1.24}, "homo_lumo_gap_eV": {"r²SCAN+rVV10": 6.25, "HSE06-D3(BJ)": 7.67}, "positions_Å": "Hf1 8.18 7.81 8.89; F2 9.12 6.20 8.58; F3 6.64 7.23 9.80; F4 9.35 8.78 10.00; O5 7.20 9.62 8.04; C6 7.53 9.23 6.88; O7 8.17 8.14 6.75; H8 7.26 9.82 6.00"}, {"state": "HfF₄", "formula": "HfF₄", "bonded_neighbours_Å": {"Hf1": "F5 1.89, F2 1.89, F4 1.89, F3 1.89"}, "bader_charges_e": {"Hf1": 2.78, "F5": -0.69}}]}, "run_times": ["r²SCAN+rVV10 relaxation in our DFT code, with the learned potential PET-MAD choosing the steps, 15 runs (100 to 108 atoms): 50 to 193 s each on 16 vCPUs (AMD EPYC, Intel Xeon).", "r²SCAN+rVV10 single point in our DFT code, with a search for lower electronic states, 15 runs (100 to 108 atoms): 89 to 973 s each on 16 vCPUs (AMD EPYC, Intel Xeon).", "search for low forms with the learned potential PET-MAD and D3(BJ), 5 runs (100 to 108 atoms): 1,261 to 3,853 s each on 16 vCPUs (AMD EPYC, Intel Xeon).", "search for low forms with the learned potential PET-MAD and D3(BJ) (105 atoms): 1,984 s on 32 vCPUs (AMD EPYC).", "rev-vdW-DF2 single point in our DFT code, with a search for lower electronic states, 4 runs (100 to 108 atoms): 50 to 147 s each on 16 vCPUs (AMD EPYC, AMD EPYC 9755, Intel Xeon).", "RPBE single point in our DFT code, with a search for lower electronic states, 4 runs (100 to 108 atoms): 32 to 88 s each on 16 vCPUs (AMD EPYC, Intel Xeon).", "HSE06-D3(BJ) single point in our DFT code, with a search for lower electronic states (105 atoms): 20 s on one H200.", "ωB97M-V single point in our DFT code, with a search for lower electronic states (105 atoms): 47 s on one H200.", "HSE06-D3(BJ) single point in our DFT code, with a search for lower electronic states, 3 runs (100 to 108 atoms): 576 to 877 s each on 16 vCPUs (AMD EPYC, Intel Xeon).", "ωB97M-V single point in our DFT code, with a search for lower electronic states, 3 runs (100 to 108 atoms): 2,070 to 3,282 s each on 16 vCPUs (AMD EPYC, Intel Xeon).", "search for a molecule's low forms with the learned potential OrbMol-v2, 4 runs (2 to 8 atoms): 11 to 18 s each on 8 vCPUs (AMD EPYC, Intel Xeon).", "r²SCAN+rVV10 relaxation of a molecule in our DFT code, with the learned potential OrbMol-v2 choosing the steps, 4 runs (2 to 8 atoms): 12 to 39 s each on 16 vCPUs (AMD EPYC).", "r²SCAN+rVV10 single point of a molecule in our DFT code, with a search for lower electronic states, 4 runs (2 to 8 atoms): 32 to 99 s each on 8 vCPUs (AMD EPYC).", "rev-vdW-DF2 single point of a molecule in our DFT code, with a search for lower electronic states, 4 runs (2 to 8 atoms): 18 to 60 s each on 8 vCPUs (AMD EPYC).", "RPBE single point of a molecule in our DFT code, with a search for lower electronic states, 4 runs (2 to 8 atoms): 9 to 43 s each on 8 vCPUs (AMD EPYC).", "HSE06-D3(BJ) single point of a molecule in our DFT code, with a search for lower electronic states, 2 runs (2 to 5 atoms): 19 to 28 s each on 8 vCPUs (AMD EPYC).", "ωB97M-V single point of a molecule in our DFT code, with a search for lower electronic states, 2 runs (2 to 5 atoms): 66 to 72 s each on 8 vCPUs (AMD EPYC).", "HSE06-D3(BJ) single point of a molecule in our DFT code, with a search for lower electronic states, 2 runs (5 to 8 atoms): 11 to 17 s each on one H200.", "ωB97M-V single point of a molecule in our DFT code, with a search for lower electronic states (8 atoms): 22 s on one H200.", "ωB97M-V single point of a molecule in our DFT code, with a search for lower electronic states (5 atoms): 17 s on one H100."]}